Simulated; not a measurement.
{"step": "CH3CH2CH2CH2* → CH3CH2CH2CH* + H*", "face": "γ-TiAl(110)", "about": "Part of a network of reactions for the thermal atomic layer deposition of TiAl on itself. The slab was cut from the crystal at rev-vdW-DF2's lattice (a = 2.808, c = 4.064 Å), and is 8.4 Å thick, with its lowest 57% of atoms held and Al outermost. Its indices are those of the usual four-atom cell, whose a is √2 times that one. In rev-vdW-DF2 it had the lowest surface energy, by only 1 to 3%, of 8 endings of 5 low-index faces that aren't polar, each in its smallest cell, at chemical potentials midway between those of the film's equilibria with its two neighbouring solids. In rev-vdW-DF2's tests of this slab with Cl, CO and an adatom, a finer k-mesh than the energies' moved an energy of adsorption by up to 0.02 eV (1.3%), a wider cell (where the site was the same) by 0.02 eV (1.4%), and more held layers by 0.09 eV (6.0%), where the percentages are of those energies' mean size. The film is taken to be this form of the crystal, though it may grow in another, or be amorphous. The clean slab has no moment in rev-vdW-DF2, but r²SCAN+rVV10 has a magnetic state that is 5 meV an atom lower, which isn't used.", "method": "Plane-wave PAW DFT in our DFT code. rev-vdW-DF2 made the structures and vibrations, from starts that learned potentials proposed, and r²SCAN+rVV10, optB88-vdW and RPBE are single points on those structures. optB88-vdW is close kin to rev-vdW-DF2, so their agreement shows little, and RPBE has no dispersion, so it binds large fragments too weakly. A star marks what is adsorbed. Each fragment is alone in its cell on a clean face, where a film that grows is crowded and rough. Energies are electronic, with no zero-point energy unless they say so. The slab is Al48Ti36, with its lowest 48 atoms held, in a cell of 1.37 nm² by 27.5 Å, with a dipole correction. Its k-mesh is 2×2 shifted for structures and 3×3 for energies, which are extrapolated from a Gaussian smearing of 0.2 eV. Each energy had a search for lower electronic states. rev-vdW-DF2's also tested for a magnet, and the other methods have spin only where it found one. Wavenumbers are with the slab held still, so by the reduced mass the stretch of a bond to one of its atoms is too low, by up to about half where that atom is much the lighter. Reactants and products are each at their lowest found, and apart, from runs that aren't among those timed here. Atoms count as bonded within 1.22 times the sum of their covalent radii plus 0.1 Å, and hollows of different stacking aren't told apart.", "search": "The learned potential PET-MAD began 18 scans and 40 guesses with the bonds half made, and refined the lowest, which it also tried at 24 other places. Another learned potential climbed from 32 copies of the lowest tops. DFT tried 3 of the lowest paths, and a lower one may exist. Moves between sites and conformers are taken to be faster than the step. One calculator jumped between all these structures, which is the likely cause of any warning on its trajectory's energy.", "known_errors": ["Against 15 barriers of small molecules on Ru, Rh, Ir and NiAl, derived from measurements (three are those of functionals that match molecular beams, one of them RPBE), the mean absolute error was 0.41 eV (46% of the mean size) in rev-vdW-DF2, 0.50 (55%) in r²SCAN+rVV10, 0.35 (39%) in optB88-vdW and 0.16 (18%) in RPBE. On average rev-vdW-DF2 put the 7 from the gas 0.56 eV (77%) too low, the 5 splittings on the surface 0.29 eV (31%) too low and the 3 recombinations 0.28 eV (22%) too high. In rev-vdW-DF2, 29 differences between them of over 0.2 eV (0.87 on average) were 58% off, and 86% had the right sign. So rev-vdW-DF2 missed our pass mark (0.2 eV and 25%, with differences under 50% off and 85% right in sign). RPBE met it. Trends between faces are barely tested. No measured case had a halogen, a precursor or a large ligand, or was on Mo or a silicide.", "A random 162 steps were searched again on PET-MAD alone, about three times as hard and from another seed. In rev-vdW-DF2 its top was over 0.1 eV lower (about 14% of a typical barrier) in 24, and that much higher in 11. Only 10 of the lower ones were converged saddles that lead to the products, and those were at most 0.5 eV lower.", "As a test of the program alone, VASP made r²SCAN+rVV10 single points on the same structures for 1099 steps of smaller fragments without spin. Its barriers differed from our DFT code's by a mean 0.004 eV (0.6% of their mean size), and by at most 0.03."], "outcome": "The top is a saddle that was converged on DFT's forces, with a negative curvature along its mode. DFT relaxations from its two sides gave the structures before and after it. Those could stop at 0.05 eV/Å, so either may be a shelf and no true minimum.", "top_above_the_reactants_eV": {"rev-vdW-DF2": 0.74, "r²SCAN+rVV10": 0.72, "optB88-vdW": 0.89, "RPBE": 1.24, "range": "0.52 eV, 58% of their mean size (0.17 eV without RPBE)"}, "reaction_energy_eV": {"rev-vdW-DF2": -0.55, "r²SCAN+rVV10": -0.67, "optB88-vdW": -0.43, "RPBE": -0.1, "range": "0.57 eV, 130% of their mean size (0.24 eV without RPBE)", "signs": "agree"}, "rates": {"about": "By transition-state theory, at kT/h over the highest in free energy of the top and the two sides, with no tunnelling, diffusion or count of equivalent paths. Where two fragments meet, a constant is per site, and is to be multiplied by both coverages. The adsorbate's atoms vibrate harmonically on a rigid slab, with imaginary modes and those under 50 cm⁻¹ raised to that, which understates the entropy of what is loosely bound.", "°C": [200, 300, 400], "forward": {"rev-vdW-DF2_zero_point_change_to_the_top_eV": -0.19, "rev-vdW-DF2_prefactor_over_the_top_at_300_°C_per_s": "1.4e+12", "log10_rate_constant_per_s": {"rev-vdW-DF2": [6.3, 7.4, 8.1], "r²SCAN+rVV10": [6.5, 7.5, 8.3], "optB88-vdW": [4.7, 6.0, 7.0], "RPBE": [1.0, 3.0, 4.4], "range": [5.5, 4.5, 3.9], "range_without_RPBE": [1.8, 1.5, 1.3]}}, "backward": {"rev-vdW-DF2_zero_point_change_to_the_top_eV": -0.06, "rev-vdW-DF2_prefactor_over_the_top_at_300_°C_per_s": "1.1e+13", "log10_rate_constant_per_s": {"rev-vdW-DF2": [-0.1, 2.2, 3.9], "r²SCAN+rVV10": [-1.2, 1.4, 3.1], "optB88-vdW": [-0.4, 2.0, 3.7], "RPBE": [-0.7, 1.8, 3.5], "range": [1.1, 0.8, 0.8], "range_without_RPBE": [1.1, 0.8, 0.8]}}}, "in_rev-vdW-DF2": {"apart": {"CH3CH2CH2CH2*": "C to 1 Al", "CH3CH2CH2CH*": "C to 2 Al and 2 Ti; H to 1 Ti", "H*": "H to 1 Al and 2 Ti"}, "along_the_path": {"before": {"eV_against_the_top_on_the_structures_mesh": -0.71, "parting_C1–H2_Å": 1.11, "bonded": "C to 1 Al"}, "top": {"eV_against_the_top_on_the_structures_mesh": 0.0, "parting_C1–H2_Å": 1.51, "bonded": "C to 1 Al and 2 Ti; H to 1 Ti (×2)"}, "after": {"eV_against_the_top_on_the_structures_mesh": -1.3, "parting_C1–H2_Å": 2.84, "bonded": "C to 2 Al and 2 Ti; H to 1 Al and 2 Ti; H to 1 Ti"}}, "at_the_top": {"bonds_to_the_slab_Å": {"C1–Al(s)": [2.1], "C1–Ti(s)": [2.32, 2.34], "H2–Ti(s)": [1.82], "H3–Ti(s)": [1.92]}, "own_bonds_Å": {"C1–H3": 1.17, "C1–C4": 1.56, "C4–C7": 1.53, "C7–C10": 1.53}, "bader_charge_e": -1.52, "bader_charges_e": {"C1": -1.04, "C4": 0.04, "C7": 0.05, "C10": 0.01}, "work_function_eV": {"clean": 4.29, "with_it": 3.92}, "d_band_centre_of_the_bonded_atoms_when_clean_eV": 1.13, "largest_move_of_a_slab_atom_Å": 0.37, "wavenumbers_cm-1": "1011i 46 73 118 139 178 237 319 356 384 478 582 652 741 831 858 923 1046 1058 1067 1210 1249 1298 1323 1365 1409 1422 1442 1450 1468 1524 2158 2824 2881 2921 2937 2947 2982 3005", "structure_Å": "C1 0.00 0.00 0.67; H2 -0.86 -1.23 0.47; H3 -0.47 1.07 0.69; C4 -0.02 -0.32 2.19; H5 -1.07 -0.33 2.55; H6 0.35 -1.35 2.32; C7 0.78 0.62 3.11; H8 0.85 0.14 4.10; H9 1.82 0.70 2.74; C10 0.17 2.01 3.27; H11 -0.86 1.95 3.65; H12 0.13 2.56 2.31; H13 0.75 2.62 3.97; Ti(s) -0.20 -1.32 -1.23; Ti(s) -0.22 1.39 -1.19; Al(s) 2.01 0.02 0.05"}}, "run_times": ["a search for a fragment's poses with the learned potential PET-MAD (97 atoms): 591 s on 16 vCPUs (AMD EPYC).", "a search for a step's saddles with the learned potential PET-MAD (97 atoms): 1,211 s on 16 vCPUs (AMD EPYC).", "rev-vdW-DF2 search for a saddle and its ends in our DFT code, with the learned potential PET-MAD choosing the steps (97 atoms): 1,026 s on 16 vCPUs (AMD EPYC).", "rev-vdW-DF2 relaxation of a slab in our DFT code (84 atoms): 24 s on 16 vCPUs (AMD EPYC).", "rev-vdW-DF2 single point on a slab in our DFT code, with a search for lower electronic states, 3 runs (84 to 97 atoms): 22 to 399 s each on 16 vCPUs (AMD EPYC).", "r²SCAN+rVV10 single point on a slab in our DFT code, with a search for lower electronic states, 2 runs (84 to 97 atoms): 122 to 158 s each on 16 vCPUs (AMD EPYC).", "optB88-vdW single point on a slab in our DFT code, with a search for lower electronic states, 2 runs (84 to 97 atoms): 37 to 56 s each on 16 vCPUs (AMD EPYC).", "RPBE single point on a slab in our DFT code, with a search for lower electronic states, 2 runs (84 to 97 atoms): 27 to 127 s each on 16 vCPUs (AMD EPYC, Intel Xeon).", "searches for saddles and their ends with a learned potential, and not DFT (97 atoms): 24 s on one shared H100.", "rev-vdW-DF2 force constants of an adsorbate by finite differences in our DFT code, 3 runs (97 atoms): 379 to 565 s each on 16 vCPUs (AMD EPYC)."]}